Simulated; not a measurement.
{"formula": "La2MgAu4Ge3", "space_group": "P-4m2", "property": "band gap", "method": {"name": "HSE06, without phonons or spin–orbit coupling", "program": "dft", "known_error": "In our tests HSE06 closed several narrow gaps, of up to 0.3 eV, and an optical one of 0.75 eV. A zero can also be false where the real crystal has a lower symmetry."}, "values": {"band_gap_eV": 0.0, "band_gap_with_spin_orbit_eV": null}, "structure": {"cell": {"a": 4.392, "c": 11.025}, "sites": [["La", "2g", 0, 0.5, 0.2668], ["Mg", "1a", 0, 0, 0], ["Au", "1c", 0.5, 0.5, 0.5], ["Au", "1d", 0, 0, 0.5], ["Au", "2g", 0, 0.5, 0.8629], ["Ge", "1b", 0.5, 0.5, 0], ["Ge", "2g", 0, 0.5, 0.635]], "relaxed_in": "r²SCAN", "starting_structure": "a calculated one from the Alexandria database"}, "ground_state": {"method": "r²SCAN", "program": "dft", "energy_above_hull_meV_per_atom": 31, "band_gap_eV": 0.0, "band_gap_with_spin_orbit_eV": 0.0, "magnetic_order": "none"}, "notes_on_the_results": {"notes": ["HSE06 with spin–orbit coupling wasn't run, since so plain a metal would have no gap with it either."]}, "run_times": {"this_property": ["HSE06 single point with band energies (10 atoms, 72 k-points, bands at 7 k-points): 40 s on 16 vCPUs (AMD EPYC)."]}}